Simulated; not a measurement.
{"formula": "EuRh2Si2", "space_group": "I4/mmm", "property": "orbital make-up of the electronic states", "method": {"name": "r²SCAN, with Löwdin's projections of the states", "program": "our DFT code", "known_error": "In our tests on 61 crystals, our DFT code and VASP agreed within 0.05 eV on a centre and 1 point on a share nine times in ten, but another choice of orbitals often changes a share by 10 to 60% of itself, and typically moves a centre by 0.1 eV, or by 0.3 for an early metal's d and 0.7 for a metal's p."}, "notes": ["Our DFT code projects the states on free atoms' orbitals, made orthogonal by Löwdin's method, and our own script averages over energy, so counts and shares are approximate.", "A shell's centre is the mean energy of the middle 80% of its filled states, over all its element's atoms, and its marks are the means around their 10% and 90% points. Its count includes its share of the bonds, so a formally empty shell has one too.", "Energies are from the Fermi level, and states are counted down to −12 eV, or −17 for Eu 5d and Si 3p. A shell may have gaps between its marks, so its centre is a mean and needn't be a level. Weight in a distant band can pull a mark far out, and the centre too.", "Densities of states are of both spins, and are converged to about 5%, except beside narrow peaks and in dips. Those at the Fermi level are averaged over about 0.1 eV, so beside a steep edge they take in its tail.", "The rest of the states lies in shells that aren't named, such as most elements' outer s, or in no orbital, as between the atoms. Most metals' empty p shells aren't projected on, so their neighbours' counts and shares take in part of that weight.", "The d shell of Eu is wide enough to take in part of the neighbours' states, so its weight in the filled states and at the Fermi level can be too high.", "These states are calculated without spin–orbit coupling, which would split Eu 4f.", "The remaining notes are on the crystal's structure and ground state.", "r²SCAN puts Eu's filled 4f levels too high, which narrows the gap of a compound of divalent Eu or closes it, and its volume can be 5% too small. It also binds trivalent Eu too weakly, by about 0.6 eV for each Eu atom beyond its usual error, in our test against measurement.", "r²SCAN can choose the wrong magnetic order in a metal."], "caution": "The crystal's structure or ground state is in some doubt; see the notes after the results.", "values": {"filled_shells": {"Eu 5d": {"electrons_per_atom": 1.8, "centre_eV": -3.6, "lower_mark_eV": -9.0, "upper_mark_eV": -0.5}, "Eu 4f": {"electrons_per_atom": 6.7, "centre_eV": -0.39, "lower_mark_eV": -0.6, "upper_mark_eV": -0.2}, "Rh 4d": {"electrons_per_atom": 8.3, "centre_eV": -3.35, "lower_mark_eV": -5.5, "upper_mark_eV": -1.7}, "Si 3p": {"electrons_per_atom": 2.7, "centre_eV": -3.74, "lower_mark_eV": -6.0, "upper_mark_eV": -1.0}}, "states_at_the_fermi_level_per_eV_per_atom": 0.53, "mean_states_per_eV_per_atom_in_ranges_from_the_fermi_level": {"−1.5 to 0 eV": 1.27, "−0.3 to 0 eV": 1.34, "0 to 0.3 eV": 0.44, "0 to 1.5 eV": 0.54}, "shares_at_the_fermi_level_percent": {"Eu 4f": 42, "Rh 4d": 19, "Eu 5d": 16, "Si 3p": 15, "the rest": 7}, "states_at_the_fermi_level_per_eV_per_atom_of_its_element": {"Eu 5d": 0.43, "Eu 4f": 1.11, "Rh 4d": 0.26, "Si 3p": 0.2}}, "structure": {"cell": {"a": 4.091, "c": 10.196}, "sites": [["Eu", "2a", 0, 0, 0], ["Rh", "4d", 0, 0.5, 0.25], ["Si", "4e", 0, 0, 0.3712]], "relaxed_in": "r²SCAN", "starting_structure": "a calculated one from the Materials Project"}, "ground_state": {"method": "r²SCAN", "program": "our DFT code", "energy_above_hull_meV_per_atom": 0, "magnetic_order": "antiferromagnetic", "kind_of_order_is_decided_in_this_method": false}, "notes_on_the_results": {"notes": ["Within 1.5 eV of the Fermi level the density of states, per eV and atom and averaged over about 0.1 eV, is highest (4.26) at −0.40 eV. It stays above half of that from −0.58 to −0.23 eV. Within 1.5 eV of the Fermi level it is lowest (0.26) at −1.35 eV.", "The remaining notes are on the crystal's structure and ground state.", "The magnetic order is undecided, since the lowest states are too close to rank with confidence."]}, "run_times": {"this_property": ["Our DFT code, r²SCAN single point with density of states (10 atoms, 294 k-points, 2,028-point k-mesh for the density of states, spin-polarised): 59 s on 16 vCPUs (AMD EPYC)."]}}